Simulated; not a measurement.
{"formula": "CaCu6Sb2", "space_group": "P4/mmm", "property": "electric field gradients and quadrupole couplings", "method": {"name": "r²SCAN", "program": "dft", "known_error": "In our tests on 74 crystals, 83 quadrupole couplings of various elements lay typically 10% from the measured ones, and within 25% four times in five, though small ones can be far off."}, "notes": ["The gradients are for atoms at rest. Vzz is the tensor's principal value of largest size. A coupling is the size of eQVzz/h, for the isotope's tabulated quadrupole moment Q (Stone, IAEA, INDC(NDS)-0833, 2021). A site's number counts its element's sites in the structure's order.", "Spin–orbit coupling is left out, which can move the gradients at and beside Sb. In our tests it moved some heavy elements' by next to nothing, and Bi's in Bi₂Se₃ by over half."], "caution": "Some of these results are doubtful; see the notes after them.", "structure": {"cell": {"a": 4.198, "c": 8.9}, "sites": [["Ca", "1a", 0, 0, 0], ["Cu", "1b", 0, 0, 0.5], ["Cu", "1d", 0.5, 0.5, 0.5], ["Cu", "4i", 0, 0.5, 0.3507], ["Sb", "2h", 0.5, 0.5, 0.1797]], "relaxed_in": "r²SCAN", "starting_structure": "a guess, made by putting other elements into a known structure and scaling its cell"}, "values": {"sites": {"Ca": {"Vzz_1e21_V_per_m2": 0.59, "asymmetry": 0.0, "isotope": "43Ca", "quadrupole_coupling_size_MHz": 0.584, "highest_NQR_line_MHz": 0.125}, "Cu1": {"Vzz_1e21_V_per_m2": 2.47, "asymmetry": 0.0, "Vzz_axis": "along c", "isotope": "63Cu", "quadrupole_coupling_size_MHz": 13.1, "highest_NQR_line_MHz": 6.56}, "Cu2": {"Vzz_1e21_V_per_m2": 1.6, "asymmetry": 0.0, "Vzz_axis": "along c", "isotope": "63Cu", "quadrupole_coupling_size_MHz": 8.53, "highest_NQR_line_MHz": 4.26}, "Cu3": {"Vzz_1e21_V_per_m2": 1.76, "asymmetry": 0.74, "Vzz_axis": "at right angles to c", "isotope": "63Cu", "quadrupole_coupling_size_MHz": 9.38, "highest_NQR_line_MHz": 5.1}, "Sb": {"Vzz_1e21_V_per_m2": 18.8, "asymmetry": 0.0, "isotope": "121Sb", "quadrupole_coupling_size_MHz": 247, "highest_NQR_line_MHz": 74.1}}}, "ground_state": {"method": "r²SCAN", "program": "dft", "energy_above_hull_meV_per_atom": 96, "magnetic_order": "none"}, "notes_on_the_results": {"notes": ["By Löwdin's projections, Cu1's d orbitals hold 9.84 electrons, and dxy + dx²−y² − (dxz + dyz)/2 − dz² is −0.02, with z along the axis of Vzz; Cu2's d orbitals hold 9.78 electrons, and dxy + dx²−y² − (dxz + dyz)/2 − dz² is +0.02, with z along the axis of Vzz; Cu3's d orbitals hold 9.79 electrons, and dxy + dx²−y² − (dxz + dyz)/2 − dz² is −0.04, with z along the axis of Vzz. These counts move charge from anions to cations, so they compare only between sites with like neighbours, and to about 0.03 electron. A positive imbalance makes Vzz more positive, but uneven p orbitals, which aren't counted, often outweigh it.", "At Ca and Sb, a coarser mesh of k-points may change the gradient by up to a quarter, or by 0.04 × 10²¹ V/m² where it is small."]}, "run_times": {"this_property": ["r²SCAN single point with electric field gradients (9 atoms, 2,560 k-points): 21 s on 16 vCPUs (AMD EPYC).", "r²SCAN single point with electric field gradients (9 atoms, 1,210 k-points): 33 s on 4 vCPUs (AMD EPYC).", "r²SCAN single point (9 atoms, 576 k-points): 32 s on 4 vCPUs (AMD EPYC).", "Together these used 9.9 vCPU-minutes."]}}